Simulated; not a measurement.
{"formula": "Sc2ZrAl", "space_group": "I-4m2", "property": "electric field gradients and quadrupole couplings", "method": {"name": "r²SCAN", "program": "dft", "known_error": "In our tests on 74 crystals, none a known magnet or with a U, 83 quadrupole couplings lay typically 10% from the measured ones, but small ones can be far off, and in four salts with nearly degenerate d orbitals Fe's Mössbauer splittings were mostly 1.6 to 3 times too large."}, "notes": ["The gradients are for atoms at rest. Vzz is the tensor's principal value of largest size. A coupling is the size of eQVzz/h, for the isotope's tabulated quadrupole moment Q (Stone, IAEA, INDC(NDS)-0833, 2021). A site's number counts its element's sites in the structure's order.", "The gradients are those of the magnetic state, whose order, uneven filling of the orbitals or slight distortion can give a site a gradient or an asymmetry that the structure's symmetry forbids. Where it makes a site's atoms differ, the largest is given. An NQR line leaves out the hyperfine field of that order, which would split it.", "The remaining notes are on the crystal's structure and ground state.", "r²SCAN can give a metal moments that are too large, or that the real one lacks, and can choose the wrong order."], "caution": "Some of these results are doubtful; see the notes after them.", "structure": {"cell": {"a": 4.328, "c": 9.206}, "sites": [["Sc", "2a", 0, 0, 0], ["Sc", "2c", 0, 0.5, 0.25], ["Zr", "2b", 0, 0, 0.5], ["Al", "2d", 0, 0.5, 0.75]], "relaxed_in": "r²SCAN", "starting_structure": "a calculated one from the Alexandria database"}, "values": {"sites": {"Sc1": {"Vzz_1e21_V_per_m2": 0.77, "asymmetry": 0.75, "isotope": "45Sc", "quadrupole_coupling_size_MHz": 4.11, "highest_NQR_line_MHz": 0.829}, "Sc2": {"Vzz_1e21_V_per_m2": -1.6, "asymmetry": 0.18, "isotope": "45Sc", "quadrupole_coupling_size_MHz": 8.51, "highest_NQR_line_MHz": 1.82}, "Zr": {"Vzz_1e21_V_per_m2": -1.96, "asymmetry": 0.5, "isotope": "91Zr", "quadrupole_coupling_size_MHz": 8.36, "highest_NQR_line_MHz": 2.4}, "Al": {"Vzz_1e21_V_per_m2": 0.65, "asymmetry": 0.08, "Vzz_axis": "along c", "isotope": "27Al", "quadrupole_coupling_size_MHz": 2.29, "highest_NQR_line_MHz": 0.685}}}, "ground_state": {"method": "r²SCAN", "program": "dft", "energy_above_hull_meV_per_atom": 66, "magnetic_order": "antiferromagnetic"}, "notes_on_the_results": {"notes": ["By Löwdin's projections, Al's p orbital along the axis of Vzz holds 0.89 electrons, and the two across it 0.94 each on average. These counts move charge from anions to cations, so they compare only between sites with like neighbours, and to about 0.03 electron. In our tests an imbalance of under 0.2 electron followed the gradient poorly.", "At Sc1, Sc2 and Zr, a coarser mesh of k-points may change the gradient by up to a quarter, or by 0.04 × 10²¹ V/m² where it is small.", "The remaining notes are on the crystal's structure and ground state.", "In its magnetic order, a distortion strains the crystal by up to 0.5% and shifts atoms by up to 0.01 Å, which is averaged out in the structure that is given."]}, "run_times": {"this_property": ["r²SCAN single point with electric field gradients, 2 runs (8 atoms, spin-polarised): 3.0 min (1,152 k-points) and 8.1 min (2,400 k-points) on 16 vCPUs (Intel Xeon).", "r²SCAN single point (8 atoms, 1,600 k-points, spin-polarised): 6.8 min on 16 vCPUs (AMD EPYC).", "Together these used 4.8 vCPU-hours."]}}